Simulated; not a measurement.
{"formula": "La4SbAs3", "space_group": "Pmmm", "property": "relaxed structure and formation energy", "method": {"name": "r²SCAN+rVV10", "program": "dft"}, "notes": ["A learned potential took the relaxation's first steps, and DFT finished it. No distortion of lower symmetry was looked for, except any that an order of spins or orbitals brings, so the crystal may be unstable against one.", "The values with spin–orbit coupling rest on a further run, with no atom moved. All the others leave it out.", "The hull is built from a list of measured and predicted phases of these elements, in the same method. Most of those were relaxed by a learned potential and then loosely by DFT, which in a few left the potential's cell as it was.", "A label such as La1 counts that element's sites, in the structure's order.", "The formation energy is relative to double hcp La, rhombohedral Sb and grey As.", "Our list of phases has no other structure of this formula, so none was compared."], "caution": "Some of these results are doubtful; see the notes after them.", "values": {"formation_energy_eV_per_atom": -1.731, "energy_above_hull_meV_per_atom": 25, "cohesive_energy_eV_per_atom": 5.34, "band_gap_eV": 0.0, "states_at_fermi_level_per_eV_per_atom": 0.04, "unenhanced_sommerfeld_coefficient_mJ_per_K2_per_mol_of_atoms": 0.09, "density_g_per_cm3": 6.08, "volume_Å3_per_atom": 30.79, "magnetic_order": "none", "formation_energy_with_spin_orbit_eV_per_atom": -1.735, "band_gap_with_spin_orbit_eV": 0.0, "states_at_fermi_level_with_spin_orbit_per_eV_per_atom": 0.05, "dimensions_of_bonding": 3, "is_polar": false, "nearest_neighbours_Å": {"La–As": 3.06, "La–Sb": 3.14}, "neighbours": {"La1": "2 Sb at 3.14 Å and 4 As at 3.15 Å", "La2": "6 As (4 at 3.12 and 2 at 3.14 Å) [LaAs₆ octahedron]", "La3": "4 As (2 at 3.06 and 2 at 3.14 Å) and 2 Sb at 3.21 Å [LaAs₄, with angles of 91, 93 and 177°]", "Sb": "6 La (2 at 3.14 and 4 at 3.21 Å) [octahedron]", "As1": "6 La (4 at 3.06 and 2 at 3.14 Å)", "As2": "6 La (2 at 3.12, 2 at 3.14 and 2 at 3.15 Å)"}, "lowest_mixture_of_other_formulas": [{"formula": "LaAs", "space_group": "Fm-3m", "share_of_atoms": 0.75, "formation_energy_eV_per_atom": -1.834, "structure_is_from": "the Materials Project"}, {"formula": "LaSb", "space_group": "Fm-3m", "share_of_atoms": 0.25, "formation_energy_eV_per_atom": -1.52, "structure_is_from": "the Materials Project"}], "energy_above_that_mixture_meV_per_atom": 25}, "structure": {"cell": {"a": 4.42, "b": 6.279, "c": 8.875}, "sites": [["La", "1a", 0, 0, 0], ["La", "1c", 0, 0, 0.5], ["La", "2t", 0.5, 0.5, 0.262], ["Sb", "1e", 0, 0.5, 0], ["As", "1g", 0, 0.5, 0.5], ["As", "2s", 0.5, 0, 0.2522]], "relaxed_in": "r²SCAN+rVV10", "before_relaxation": {"source": "a calculated one from the Alexandria database", "space_group": "Pmmm", "cell": {"a": 4.43, "b": 6.288, "c": 8.897}, "sites": [["La", "1a", 0, 0, 0], ["La", "1c", 0, 0, 0.5], ["La", "2t", 0.5, 0.5, 0.2623], ["Sb", "1e", 0, 0.5, 0], ["As", "1g", 0, 0.5, 0.5], ["As", "2s", 0.5, 0, 0.2521]]}}, "notes_on_the_results": {"notes": ["The states at the Fermi level are averaged over about 0.1 eV. Its bands overlap so little that this average may be what gives it most of them, so they and the Sommerfeld coefficient are only rough.", "Through its 4 As, La1 shares edges with 4 La, and corners with 12 La (La–As–La 91 to 179°). Through its 6 As, La2 shares edges with 12 La, and corners with 6 La (La–As–La 179 to 180°). Through its 4 As, La3 shares edges with 5 La, and corners with 10 La (La–As–La 91 to 180°). That count leaves out Sb.", "The relaxed crystal is itself among the listed phases, one from Alexandria.", "No lower state came from starting with parallel spins.", "It has no gap, as the valence and conduction bands overlap, by at least 0.07 eV.", "With spin–orbit coupling it has no gap, as the valence and conduction bands overlap by at least 0.18 eV. Without it there is none, as they overlap by at least 0.07 eV. The two overlaps come from different k-points, so a change in them needn't all be the coupling's.", "Its bands, in r²SCAN+rVV10, touch or overlap only slightly, and that functional can close a real gap."], "on_the_method": {"known_error": "On compounds with a large volume per atom in our tests, it missed measured formation enthalpies by 0.06 eV per atom and volumes by 1.7% on average. Its competing phases and elements may have used any of our builds. Put on one zero, their energies agreed within 0.13 meV per atom in nine of ten, but about one magnetic run in fifty ended in another state."}}, "run_times": {"relaxation_and_ground_state": ["The learned potential PET-MAD, first guess at the structure, which DFT may not use (8 atoms): 11 s on 4 vCPUs (AMD EPYC).", "r²SCAN+rVV10 single point, 4 runs (8 atoms): from 12 s (120 k-points, light settings) to 22 s (120 k-points, spin-polarised, light settings) on 4 vCPUs (AMD EPYC), summing to 66 s.", "r²SCAN+rVV10 single point (8 atoms, 360 k-points): 11 s on 16 vCPUs (AMD EPYC).", "r²SCAN+rVV10 relaxation (8 atoms, 144 k-points, 4 steps): 10 s on 16 vCPUs (AMD EPYC).", "r²SCAN+rVV10 single point with band energies, 2 runs (8 atoms, 200 k-points): 11 s (bands at 180 k-points) and 21 s (bands at 508 k-points) on 16 vCPUs (AMD EPYC).", "r²SCAN+rVV10 single point with band energies (8 atoms, 200 k-points, bands at 8 k-points): 20 s on 4 vCPUs (AMD EPYC).", "r²SCAN+rVV10 single point with density of states (8 atoms, 108 k-points, 864-point k-mesh for the density of states): 11 s on 16 vCPUs (AMD EPYC).", "r²SCAN+rVV10+SOC single point with density of states (8 atoms, 108 k-points, 864-point k-mesh for the density of states): 29 s on 16 vCPUs (AMD EPYC).", "r²SCAN+rVV10+SOC single point with band energies (8 atoms, 108 k-points, bands at 14 k-points): 17 s on 16 vCPUs (AMD EPYC).", "Together these used 36 vCPU-minutes."]}}